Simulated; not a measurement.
{"series": "Knocking atoms off Si₀.₅Ge₀.₅(100)-(2×1), with one H on each dimer atom, then modified (added O: 16 in the cell, or 13.1 per nm²), along the normal", "what_changes": "the kicked atoms", "about": "These values are gathered from the members' own records, and the series may have further members that aren't given here. A pair of members is compared in the methods that have both. The methods disagree on it if two put it in opposite orders, each by more than any stated margin, and it's otherwise too close to tell if one is within that margin. Signs are counted likewise. A percentage is null where the mean size is within the margin. Agreement between methods doesn't show that they're right.", "quantities": [{"quantity": "the least kick that takes it off, in eV", "methods_and_checks": ["Molecular dynamics in r²SCAN in VASP, on few k-points, with each threshold found to within 3%. Where surfaces are compared, each has one site, chosen for its few bonds to the host, and beside a foreign atom if any is. It needn't be the easiest site. A group's atoms all get the same velocity, and the threshold for a recoil of just one of them could be quite different. A sample was searched again in other functionals. Three thresholds in r²SCAN were checked against electron-beam damage. A threshold's largest part is the energy to free an atom, which was checked by 24 elements' cohesive energies, without zero-point or spin–orbit terms. In r²SCAN those are a mean of 0.36 eV (6%) off, and the differences between elements 0.51 eV (25%), of which 94% have the right sign. The three thresholds meet the marks that were set beforehand, and those differences miss theirs, of 20%. Neither check has a surface of this sort, so it's unchecked."], "members": [{"member": "GeH from atom 85, with 3 bonds to Ge and O", "note": "The search was stopped unfinished, for want of computing time. A kick of 17.42 eV took the Ge off, as GeHOSi(OH)₂. One of 15.2 eV didn't."}, {"member": "GeHO from atom 85, with 3 bonds to Ge and Si", "note": "The search was stopped unfinished, for want of computing time. A kick of 13.52 eV took the Ge off, as GeH. One of 11.44 eV didn't. Its own record lists doubts."}, {"member": "GeO from atom 84, with 4 bonds to Ge and Si", "note": "The search was stopped unfinished, for want of computing time. A kick of 17.43 eV took the Ge off, as Ge. One of 15.01 eV didn't."}, {"member": "H from atom 92, with 1 bond to O", "r²SCAN": 6.64}, {"member": "OH from atom 91, with 1 bond to Si", "r²SCAN": 6.91}, {"member": "Si(OH) from atom 64, with 3 bonds to O", "note": "SiO(OH) leaves.", "r²SCAN": 17.9}, {"member": "Si(OH)₂ from atom 81, with 2 bonds to O", "note": "SiO(OH)₂ leaves. Its own record lists doubts.", "r²SCAN": 11.9}, {"member": "SiO from atom 61, with 4 bonds to O and Si", "r²SCAN": 21.8}, {"member": "SiO₂(OH)₂ from atom 81, with 2 bonds to Ge and Si", "note": "SiO(OH)₂ leaves. Its own record lists doubts.", "r²SCAN": 12.1}]}, {"quantity": "the frozen removal energy, in eV", "methods_and_checks": ["In VASP, on few k-points. The energy to take the kicked atoms far away with every atom frozen, theirs and the slab's, as single points on the r²SCAN structure. The slab and the free atoms are each neutral, and each the lowest that a few starting spins led to. The other methods start from r²SCAN's electronic states, and only rVV10 has long-range dispersion. Nothing relaxes, so it's more than a desorption energy. It can't be measured."], "members": [{"member": "GeH from atom 85, with 3 bonds to Ge and O", "r²SCAN": 6.74, "r²SCAN+rVV10": 6.93, "PBEsol": 6.76, "RPBE": 5.6, "HSE06": 6.86}, {"member": "GeHO from atom 85, with 3 bonds to Ge and Si", "note": "Its own record lists doubts.", "r²SCAN": 7.96, "r²SCAN+rVV10": 8.18, "PBEsol": 7.94, "RPBE": 6.72, "HSE06": 8.06}, {"member": "GeO from atom 84, with 4 bonds to Ge and Si", "r²SCAN": 8.36, "r²SCAN+rVV10": 8.61, "PBEsol": 8.06, "RPBE": 6.66, "HSE06": 8.55}, {"member": "H from atom 92, with 1 bond to O", "r²SCAN": 5.22, "r²SCAN+rVV10": 5.24, "PBEsol": 5.23, "RPBE": 4.93, "HSE06": 5.39}, {"member": "OH from atom 91, with 1 bond to Si", "r²SCAN": 5.85, "r²SCAN+rVV10": 5.89, "PBEsol": 6.14, "RPBE": 5.49, "HSE06": 5.81}, {"member": "Si(OH) from atom 64, with 3 bonds to O", "r²SCAN": 14.15, "r²SCAN+rVV10": 14.33, "PBEsol": 13.69, "RPBE": 12.35, "HSE06": 14.5}, {"member": "Si(OH)₂ from atom 81, with 2 bonds to O", "note": "Its own record lists doubts.", "r²SCAN": 9.76, "r²SCAN+rVV10": 9.96, "PBEsol": 9.22, "RPBE": 8.14, "HSE06": 9.85}, {"member": "SiO from atom 61, with 4 bonds to O and Si", "r²SCAN": 15.78, "r²SCAN+rVV10": 15.98, "PBEsol": 15.08, "RPBE": 13.22, "HSE06": 16.39}, {"member": "SiO₂(OH)₂ from atom 81, with 2 bonds to Ge and Si", "note": "Its own record lists doubts.", "r²SCAN": 10.28, "r²SCAN+rVV10": 10.53, "PBEsol": 10.24, "RPBE": 9.04, "HSE06": 10.21}], "agreement": {"margin": 0.1, "all methods": {"on_each_member's_sign": {"agree": 9, "disagree": 0}, "on_each_pair's_order": {"agree": 35, "disagree": 0, "too_close_to_tell": 1}}, "r²SCAN+rVV10 against r²SCAN": {"on_each_member's_sign": {"agree": 9, "disagree": 0}, "on_each_pair's_order": {"agree": 36, "disagree": 0}, "mean_difference": 0.172, "mean_absolute_difference_as_percent_of_the_mean_size": 1.8, "mean_absolute_difference_in_changes_between_members_as_percent_of_their_mean_size": 2.2}, "PBEsol against r²SCAN": {"on_each_member's_sign": {"agree": 9, "disagree": 0}, "on_each_pair's_order": {"agree": 36, "disagree": 0}, "mean_difference": -0.193, "mean_absolute_difference_as_percent_of_the_mean_size": 2.8, "mean_absolute_difference_in_changes_between_members_as_percent_of_their_mean_size": 9.0}, "RPBE against r²SCAN": {"on_each_member's_sign": {"agree": 9, "disagree": 0}, "on_each_pair's_order": {"agree": 35, "disagree": 0, "too_close_to_tell": 1}, "mean_difference": -1.33, "mean_absolute_difference_as_percent_of_the_mean_size": 14.2, "mean_absolute_difference_in_changes_between_members_as_percent_of_their_mean_size": 19.6}, "HSE06 against r²SCAN": {"on_each_member's_sign": {"agree": 9, "disagree": 0}, "on_each_pair's_order": {"agree": 36, "disagree": 0}, "mean_difference": 0.169, "mean_absolute_difference_as_percent_of_the_mean_size": 2.1, "mean_absolute_difference_in_changes_between_members_as_percent_of_their_mean_size": 5.5}}}]}